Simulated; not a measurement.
{"material": "amorphous SiO₂/largely crystalline HfO₂ with an oxide layer of 75% Tb and 25% Ti", "family": "dipole layers between amorphous silica and largely crystalline hafnia", "design": {"dopant": "Ti", "codopant": "Tb", "share": 75}, "added_cations_1e14_per_cm2": {"Tb": 5.44, "Ti": 1.81}, "method": "Learned potentials made this structure. NEP89 quenched the two films, and PET-MAD relaxed them, and then, with every mass set to 25 u, melted the middle of the stack at 5000 K, held it at 3200 K for 4.5 ps, cooled it to 1400 K in 9 ps and then to 100 K, and relaxed it. r²SCAN in our DFT code at 500 eV (PAW, Γ point, dipole correction) then relaxed it for up to 12 steps, towards 0.12 eV/Å. Atoms tagged 0 stayed where the potentials put them, and those tagged 2 moved as one body. The undoped stacks' and crystalline oxides' values were calculated beforehand in our DFT code, with the same PAW files. A threshold shift is the vacuum step of a blank, which is the same stack with a layer of HfO₂, less this stack's. The learned potential is poor for open 4f shells, so it melted Y in place of Tb, and only the DFT relaxation tells the two apart. There Tb is trivalent, with its 4f electrons held in the core, so their levels are left out of the gap.", "check_against_measurements": "This method missed its check: for six elements, differences between mean shifts were 0.32 V off, where 0.25 was allowed and predicting no change gives 0.44. That supports a large change's direction, and not its size. The other quantities are unchecked. No measured shift was compared for Tb. Measured with Ti alone, in other stacks: about +0.25 V for 1 nm of its oxide (Maeng et al., Applied Physics Letters 96, 082905, 2010).", "limits": "There is no silicon channel, gate metal or fixed charge, and the layer was put at the interface by hand. The potentials have no explicit long-range electrostatics. PET-MAD's energies favour large dipoles more than r²SCAN's do, so it probably exaggerates differences between layers. The slab's free faces can set its gap. The melt's height is fixed by an assumed volume for each oxide, which the added thickness mostly repeats.", "note": "This is one small glass. Its step scatters from glass to glass by 0.6 to 1.2 V, depending on the layer, so only the mean of many is a prediction. A state's shares are as our DFT code divides it among the atoms, and another division would give other shares.", "caution": "Some of these results are doubtful; see the notes after them.", "zero_of_the_shifts": "The blank only adds HfO₂ to HfO₂, which should shift nothing, yet its vacuum step lies 0.26 ± 0.05 V from that of the stack with no layer, for an unknown cause. So the zero of these shifts is unsure by about that much, and those from the blank were mostly more negative than the measured ones. This layer's mean shift is negative from the blank and positive from the stack with no layer, so the calculation doesn't show which way it moves a threshold.", "threshold_shift_of_all_cells_V": {"mean": -0.257, "standard_error": 0.068, "cells": 128, "mean_from_the_stack_with_no_layer": 0.008}, "r2SCAN": {"vacuum_step_hafnia_less_silica_eV": -1.396, "slab_gap_eV": 3.649, "highest_filled_state_shares": {"O": 0.96, "Si": 0.03, "Hf": 0.0, "Ti": 0.0, "Tb": 0.01}, "lowest_empty_state_shares": {"O": 0.2, "Si": 0.0, "Hf": 0.03, "Ti": 0.76, "Tb": 0.01}, "threshold_shift_V": -0.429, "largest_force_left_eV_per_angstrom": 0.408, "dopants": {"Tb": {"effective_coordination_number": 5.23, "oxygen_bond_angstrom": 2.274, "share_of_its_oxygens_on_Si": 0.52, "share_of_its_oxygens_on_Hf": 0.52}, "Ti": {"effective_coordination_number": 3.89, "oxygen_bond_angstrom": 1.819, "share_of_its_oxygens_on_Si": 0.14, "share_of_its_oxygens_on_Hf": 0.57}}, "Si_O_Si_bridges": 41, "oxygens_on_one_Si": 13, "O_O_bonds": 0}, "structure_from_the_learned_potentials": {"cell_angstrom": [10.5, 10.5, 29.0], "elements": "O Si O O O O O O Si Si O O O Si O O O Si O O Si O O O Si Si O Si Si Si Si O O O O O O Si Si O Si O Si O O O O O Si Si O O O Si O O O Si O O Si O Si O O Si Si O O O O O Hf O O O Hf O O O O O O O O O Hf O Hf O O O O O O O Hf O O O O O Hf O Hf O O O Hf O Hf Hf Hf O O O Hf O Hf Hf O O O Hf Hf O Hf O Hf O O Hf O O O Hf O Hf Hf Hf O Hf O O O O Ti O Tb Tb O O Tb O Ti Tb Tb O O O O Tb O O O", "tags": "110000110001111101010001101100011000100010010101110001001001010101101000212111222211222212122122111221111212222212121111211221222122111112122111111111111111111111111", "positions_angstrom": [[10.446, 0.68, 12.432], [0.855, 1.074, 9.389], [7.84, 9.416, 5.759], [8.157, 5.403, 7.548], [1.144, 0.239, 6.006], [3.814, 4.537, 5.746], [7.085, 9.065, 10.408], [6.571, 1.016, 9.896], [5.002, 1.686, 6.281], [2.759, 5.348, 6.709], [5.724, 2.92, 5.535], [5.773, 4.339, 12.273], [4.523, 9.866, 9.936], [6.726, 5.248, 13.21], [6.184, 6.715, 13.52], [4.044, 7.664, 18.006], [7.448, 3.324, 9.056], [9.196, 5.643, 11.469], [1.737, 1.59, 8.128], [1.937, 0.013, 10.152], [8.158, 5.497, 5.92], [0.932, 2.723, 5.808], [3.029, 6.828, 6.127], [9.213, 4.908, 9.995], [9.552, 10.313, 13.466], [9.995, 9.21, 8.811], [9.764, 8.713, 10.304], [0.711, 2.096, 12.193], [6.322, 9.556, 6.325], [4.019, 7.942, 6.743], [8.679, 4.283, 8.598], [5.184, 5.663, 10.12], [0.146, 5.974, 12.013], [1.177, 5.092, 6.608], [6.14, 9.698, 7.943], [0.122, 8.522, 5.763], [3.235, 4.641, 11.663], [4.744, 5.787, 8.605], [5.435, 4.437, 5.99], [9.903, 0.354, 8.861], [4.689, 4.416, 11.091], [5.652, 0.36, 5.664], [0.051, 3.935, 6.385], [2.037, 4.715, 15.358], [9.838, 3.474, 7.78], [4.96, 3.09, 10.134], [8.956, 8.503, 7.799], [10.378, 3.341, 12.786], [3.328, 10.31, 10.881], [6.114, 2.417, 9.204], [4.578, 7.365, 8.179], [5.369, 8.294, 5.911], [9.338, 4.465, 5.432], [8.407, 8.51, 11.19], [8.583, 6.984, 5.52], [2.973, 9.179, 6.652], [2.136, 2.235, 12.95], [1.333, 9.26, 6.609], [5.412, 1.902, 7.826], [7.504, 2.45, 16.28], [9.041, 8.372, 6.177], [8.657, 9.223, 12.621], [1.845, 1.586, 6.508], [8.212, 6.936, 11.286], [5.596, 4.886, 7.552], [1.366, 3.425, 16.071], [6.126, 10.008, 9.531], [3.397, 1.702, 6.098], [0.688, 2.194, 10.528], [3.217, 5.222, 8.291], [0.969, 8.95, 8.166], [6.674, 5.241, 5.291], [6.422, 7.545, 23.283], [6.868, 4.345, 14.564], [10.378, 5.807, 23.656], [1.464, 3.805, 17.716], [7.945, 9.336, 18.394], [9.326, 2.284, 20.036], [2.32, 9.303, 23.703], [5.125, 9.294, 23.652], [2.639, 4.048, 21.879], [10.419, 4.059, 21.693], [1.32, 2.352, 19.763], [6.653, 4.18, 17.95], [2.321, 5.797, 23.697], [7.895, 0.548, 21.892], [6.421, 0.546, 23.279], [7.567, 9.299, 23.709], [2.746, 2.139, 18.282], [10.426, 0.55, 21.696], [2.585, 7.37, 14.069], [10.371, 2.31, 23.647], [2.644, 0.548, 21.888], [4.714, 5.63, 16.006], [5.176, 7.54, 21.694], [7.897, 7.553, 21.898], [2.819, 9.348, 18.261], [6.884, 7.546, 18.232], [1.934, 8.376, 16.641], [5.168, 4.044, 21.686], [2.315, 2.302, 23.698], [0.159, 9.576, 14.422], [5.405, 0.541, 19.568], [9.281, 9.28, 20.021], [5.696, 3.839, 16.12], [10.427, 7.564, 21.703], [4.166, 3.707, 17.825], [7.891, 4.054, 21.886], [3.759, 5.797, 22.17], [7.562, 2.299, 23.698], [9.009, 5.803, 22.182], [1.171, 4.051, 23.276], [0.201, 4.075, 19.513], [5.174, 0.541, 21.691], [10.376, 6.941, 15.16], [5.124, 5.79, 23.648], [5.353, 7.514, 19.582], [5.094, 2.161, 15.18], [0.123, 7.49, 19.642], [7.922, 5.756, 18.435], [5.12, 2.298, 23.645], [9.457, 7.593, 17.943], [1.329, 9.067, 19.6], [1.177, 7.553, 23.286], [1.172, 0.552, 23.281], [4.021, 5.71, 19.887], [3.76, 9.298, 22.175], [7.567, 5.796, 23.707], [9.004, 2.303, 22.173], [6.524, 5.73, 19.908], [10.377, 9.311, 23.667], [3.755, 2.298, 22.168], [4.01, 2.276, 20.013], [6.554, 2.287, 19.669], [4.001, 9.31, 20.032], [8.033, 2.298, 18.258], [1.239, 5.916, 19.171], [6.417, 4.047, 23.274], [0.136, 0.569, 19.563], [9.013, 9.303, 22.187], [2.645, 7.55, 21.891], [5.311, 4.051, 19.583], [9.203, 4.052, 18.199], [9.282, 5.847, 20.058], [6.517, 9.352, 19.863], [4.052, 0.502, 18.025], [8.906, 7.466, 16.127], [3.557, 10.382, 12.397], [8.76, 3.086, 14.364], [4.688, 7.55, 14.827], [8.476, 0.815, 14.186], [10.379, 3.118, 15.653], [1.66, 4.904, 13.077], [4.837, 9.776, 15.041], [1.223, 8.131, 14.984], [3.015, 5.68, 17.524], [6.661, 0.413, 15.614], [1.532, 0.497, 18.081], [7.99, 6.026, 16.357], [8.26, 4.904, 12.65], [6.718, 0.436, 17.881], [3.443, 1.054, 14.386], [9.223, 0.581, 18.128], [7.942, 9.056, 16.22], [2.382, 2.13, 16.096]]}, "structure_after_r2SCAN": {"cell_angstrom": [10.5, 10.5, 29.0], "elements": "O Si O O O O O O Si Si O O O Si O O O Si O O Si O O O Si Si O Si Si Si Si O O O O O O Si Si O Si O Si O O O O O Si Si O O O Si O O O Si O O Si O Si O O Si Si O O O O O Hf O O O Hf O O O O O O O O O Hf O Hf O O O O O O O Hf O O O O O Hf O Hf O O O Hf O Hf Hf Hf O O O Hf O Hf Hf O O O Hf Hf O Hf O Hf O O Hf O O O Hf O Hf Hf Hf O Hf O O O O Ti O Tb Tb O O Tb O Ti Tb Tb O O O O Tb O O O", "tags": "110000110001111101010001101100011000100010010101110001001001010101101000212111222211222212122122111221111212222212121111211221222122111112122111111111111111111111111", "positions_angstrom": [[10.148, 0.619, 12.246], [0.85, 1.06, 9.364], [7.84, 9.416, 5.759], [8.157, 5.403, 7.548], [1.144, 0.239, 6.006], [3.814, 4.537, 5.746], [7.017, 8.981, 10.365], [6.613, 0.99, 9.883], [5.002, 1.686, 6.281], [2.759, 5.348, 6.709], [5.724, 2.92, 5.535], [5.567, 4.405, 12.305], [4.495, 9.947, 9.928], [6.733, 4.945, 13.27], [6.445, 6.396, 13.902], [3.919, 6.996, 17.615], [7.448, 3.324, 9.056], [9.111, 5.531, 11.453], [1.737, 1.59, 8.128], [1.875, -0.037, 10.136], [8.158, 5.497, 5.92], [0.932, 2.723, 5.808], [3.029, 6.828, 6.127], [9.254, 4.847, 9.982], [9.552, 10.027, 13.284], [9.995, 9.21, 8.811], [9.715, 8.604, 10.254], [0.715, 1.866, 12.11], [6.322, 9.556, 6.325], [4.019, 7.942, 6.743], [8.679, 4.283, 8.598], [5.103, 5.64, 10.134], [0.028, 5.928, 12.025], [1.177, 5.092, 6.608], [6.14, 9.698, 7.943], [0.122, 8.522, 5.763], [3.086, 4.442, 11.53], [4.744, 5.787, 8.605], [5.435, 4.437, 5.99], [9.903, 0.354, 8.861], [4.585, 4.356, 11.046], [5.652, 0.36, 5.664], [0.051, 3.935, 6.385], [1.768, 4.164, 15.27], [9.838, 3.474, 7.78], [4.99, 3.052, 10.134], [8.956, 8.503, 7.799], [10.554, 3.133, 12.868], [3.213, 10.042, 10.861], [6.131, 2.391, 9.199], [4.578, 7.365, 8.179], [5.369, 8.294, 5.911], [9.338, 4.465, 5.432], [8.329, 8.338, 11.074], [8.583, 6.984, 5.52], [2.973, 9.179, 6.652], [2.171, 1.558, 12.696], [1.333, 9.26, 6.609], [5.412, 1.902, 7.826], [7.348, 1.818, 16.055], [9.041, 8.372, 6.177], [8.613, 8.934, 12.534], [1.845, 1.586, 6.508], [8.082, 6.773, 11.193], [5.596, 4.886, 7.552], [1.198, 2.791, 15.902], [6.098, 10.003, 9.524], [3.397, 1.702, 6.098], [0.648, 2.179, 10.485], [3.217, 5.222, 8.291], [0.969, 8.95, 8.166], [6.674, 5.241, 5.291], [6.267, 6.813, 23.002], [6.786, 3.734, 14.376], [10.223, 5.075, 23.376], [1.337, 3.117, 17.556], [7.805, 8.623, 18.11], [9.17, 1.542, 19.767], [2.165, 8.571, 23.423], [4.97, 8.562, 23.372], [2.484, 3.316, 21.599], [10.264, 3.327, 21.412], [1.162, 1.636, 19.55], [6.515, 3.506, 17.702], [2.166, 5.065, 23.417], [7.739, -0.183, 21.611], [6.265, -0.186, 22.999], [7.411, 8.567, 23.429], [2.598, 1.451, 18.073], [10.27, -0.182, 21.415], [2.526, 6.798, 13.897], [10.216, 1.578, 23.366], [2.489, -0.184, 21.608], [4.54, 4.876, 15.767], [5.02, 6.808, 21.414], [7.742, 6.821, 21.618], [2.697, 8.69, 17.985], [6.724, 6.81, 17.896], [1.855, 7.997, 16.25], [5.013, 3.313, 21.406], [2.159, 1.57, 23.418], [0.341, 9.32, 14.009], [5.274, -0.168, 19.296], [9.124, 8.562, 19.749], [5.559, 3.128, 15.867], [10.272, 6.832, 21.423], [4.048, 2.973, 17.584], [7.736, 3.322, 21.606], [3.604, 5.065, 21.889], [7.407, 1.567, 23.417], [8.854, 5.071, 21.902], [1.016, 3.319, 22.996], [0.053, 3.368, 19.272], [5.019, -0.191, 21.411], [10.268, 6.611, 14.855], [4.969, 5.058, 23.368], [5.206, 6.798, 19.272], [4.972, 1.499, 14.888], [-0.048, 6.792, 19.361], [7.796, 5.04, 18.164], [4.964, 1.566, 23.365], [9.312, 6.941, 17.642], [1.178, 8.344, 19.278], [1.022, 6.821, 23.006], [1.016, -0.18, 23.0], [3.872, 5.009, 19.567], [3.605, 8.566, 21.894], [7.412, 5.064, 23.427], [8.849, 1.571, 21.892], [6.382, 5.044, 19.65], [10.221, 8.579, 23.386], [3.6, 1.567, 21.888], [3.872, 1.556, 19.76], [6.411, 1.583, 19.405], [3.86, 8.568, 19.742], [7.898, 1.579, 18.006], [1.082, 5.228, 18.93], [6.262, 3.315, 22.994], [-0.015, -0.148, 19.29], [8.858, 8.571, 21.906], [2.49, 6.818, 21.611], [5.193, 3.343, 19.317], [9.061, 3.328, 17.976], [9.129, 5.146, 19.783], [6.367, 8.612, 19.563], [3.921, -0.176, 17.767], [8.724, 6.797, 15.817], [3.354, 9.577, 12.32], [8.722, 2.578, 14.198], [4.584, 6.999, 14.939], [8.459, 0.341, 14.166], [10.217, 2.355, 15.614], [1.598, 4.84, 13.028], [4.668, 9.176, 14.968], [1.149, 7.748, 14.64], [2.877, 4.93, 17.331], [6.557, -0.215, 15.357], [1.4, -0.176, 17.837], [8.058, 5.215, 16.101], [8.209, 4.652, 12.556], [6.591, -0.25, 17.628], [3.255, 0.353, 14.254], [9.088, -0.141, 17.845], [7.777, 8.382, 15.967], [2.257, 1.539, 15.89]]}, "notes_on_the_results": {"known_limit": "Where our DFT code holds a lanthanide's 4f shell in the core, it uses pslibrary's PAW files with an added f projector. That projector was set by agreement with VASP, so a repeat in VASP isn't wholly independent. "}, "run_times": ["melt and quench of 2 cells with the learned potential PET-MAD, 64 runs (165 atoms): 2,053 to 5,616 s each on 4 vCPUs (AMD EPYC, Intel Xeon).", "r²SCAN relaxation in our DFT code, 128 runs (165 atoms): 130 to 933 s each on 16 vCPUs (AMD EPYC, Intel Xeon).", "HSE06 single point in our DFT code, 4 runs (165 atoms): 661 to 766 s each on 16 vCPUs (AMD EPYC)."]}